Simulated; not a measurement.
{"formula": "Li4CrGeO6", "space_group": "C2", "property": "orbital make-up of the electronic states", "method": {"name": "r²SCAN+U (U = 1 eV on Cr), with Löwdin's projections of the states", "program": "our DFT code", "known_error": "In our tests on eleven compounds of Cr to Ni, VASP's U, which acts on other orbitals than our DFT code's, gave the d states 1 to 9 points more of the valence edge, in one made the lowest empty state another band's, and moved the d states' centre up by up to 0.4 eV and the anion's p down by up to 0.6 in the five where those were compared, while another choice of orbitals often changes a share by 10 to 60% of itself."}, "notes": ["Our DFT code projects the states on free atoms' orbitals, made orthogonal by Löwdin's method, and our own script averages over energy, so counts and shares are approximate.", "A shell's centre is the mean energy of the middle 80% of its filled states, over all its element's atoms, and its marks are the means around their 10% and 90% points. Its count includes its share of the bonds, so a formally empty shell has one too.", "What a shell has below the lowest energy that is counted, as in the 2s bands of N, O and F, is left out, so its count can be short.", "Energies are from the valence-band top, and states are counted down to −12 eV, or −17 for Ge 4s. A shell may have gaps between its marks, so its centre is a mean and needn't be a level. Weight in a distant band can pull a mark far out, and the centre too.", "The U lowers the filled states of the shell that it acts on and raises the empty ones, so these figures depend on its size.", "The shares of the highest filled and the lowest empty state are means over any states that are degenerate with them. Those within 0.3 eV can differ, since a flatter band nearby can outweigh that state.", "The rest of the states lies in shells that aren't named, such as most elements' outer s, or in no orbital, as between the atoms. Most metals' empty p shells aren't projected on, so their neighbours' counts and shares take in part of that weight.", "The remaining notes are on the crystal's structure and ground state.", "r²SCAN+U can choose the wrong magnetic order, or give one to a crystal that really has none."], "caution": "The crystal's structure or ground state is in some doubt; see the notes after the results.", "values": {"filled_shells": {"Cr 3d": {"electrons_per_atom": 3.9, "centre_eV": -3.08, "lower_mark_eV": -5.6, "upper_mark_eV": -0.3}, "Ge 4s": {"electrons_per_atom": 0.6, "centre_eV": -7.66, "lower_mark_eV": -8.0, "upper_mark_eV": -4.9}, "Ge 4p": {"electrons_per_atom": 0.9, "centre_eV": -5.04, "lower_mark_eV": -5.8, "upper_mark_eV": -2.6}, "O 2p": {"electrons_per_atom": 5.1, "centre_eV": -2.94, "lower_mark_eV": -5.6, "upper_mark_eV": -1.2}}, "shares_within_0.3_eV_of_the_valence_band_top_percent": {"O 2p": 51, "Cr 3d": 44, "Ge 4p": 1, "the rest": 3}, "shares_within_0.3_eV_of_the_conduction_band_bottom_percent": {"Cr 3d": 65, "O 2p": 30, "Ge 4p": 1, "Ge 4s": 1, "the rest": 4}, "shares_of_the_highest_filled_state_percent": {"O 2p": 56, "Cr 3d": 41, "the rest": 3}, "shares_of_the_lowest_empty_state_percent": {"Cr 3d": 67, "O 2p": 26, "Ge 4s": 1, "the rest": 6}, "other_spins_edge_below_the_valence_band_top_eV": 0.82, "other_spins_edge_above_the_conduction_band_bottom_eV": 1.55, "top_and_bottom_have_opposite_spins": false}, "structure": {"cell": {"a": 5, "b": 8.515, "c": 5.052, "beta": 110.17}, "sites": [["Li", "2a", 0, 0, 0], ["Li", "2a", 0, 0.3174, 0], ["Li", "2a", 0, 0.6722, 0], ["Li", "2b", 0, 0.168, 0.5], ["Cr", "2b", 0, 0.837, 0.5], ["Ge", "2b", 0, 0.4955, 0.5], ["O", "4c", 0.2141, 0.6604, 0.7248], ["O", "4c", 0.2441, 0.4804, 0.2769], ["O", "4c", 0.2495, 0.3438, 0.7259]], "relaxed_in": "r²SCAN+U (U = 1 eV on Cr)", "starting_structure": "a calculated one from the Open Quantum Materials Database"}, "ground_state": {"method": "r²SCAN+U", "program": "our DFT code", "energy_above_hull_meV_per_atom": 18, "magnetic_order": "ferromagnetic", "kind_of_order_is_decided_in_this_method": false}, "notes_on_the_results": {"notes": ["The remaining notes are on the crystal's structure and ground state.", "The magnetic order is undecided, since the lowest states are too close to rank with confidence.", "The gap depends on the order: in r²SCAN+U and on the same k-points, another state, with opposed spins and no net moment, has a gap that is 0.23 eV wider.", "The electrons with a U may settle in several states, and this is the lowest that a search found in this cell.", "In our tests on oxides of tetravalent or pentavalent Cr, so narrow a gap in r²SCAN with a U was typically a quarter of HSE06's. So it may be several times too narrow, though the only one that we could set against measurement was too wide."]}, "run_times": {"this_property": ["Our DFT code, r²SCAN+U single point with density of states (12 atoms, 294 k-points, 2,352-point k-mesh for the density of states, spin-polarised): 1.7 min on 16 vCPUs (Intel Xeon)."]}}